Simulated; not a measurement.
{"formula": "V6CoRu5", "space_group": "Immm", "property": "magnetic ground state among collinear orders", "method": {"name": "r²SCAN", "program": "dft", "known_error": "On metals of V to Ni other than oxides and halides in our tests, it told rightly whether a magnet has a net moment or is an antiferromagnet in 82 of 96, made strong magnets' net moments 14% too large on average, and gave moments to 13 of 22 that have no magnetic order. Its competing phases and elements may have used any of our builds. Put on one zero, their energies agreed within 0.13 meV per atom in nine of ten, but about one magnetic run in fifty ended in another state."}, "notes": ["The moments are spins alone, and a site's is that within a sphere whose radius is about 0.4 of its atom's shortest bond.", "A label such as V1 counts that element's sites, in the structure's order.", "The polarisation is averaged over about 0.1 eV.", "Moments that are too large can reverse the polarisation's sign, as they do in iron.", "r²SCAN puts the magnetic metals Cr, Fe and Co too low in energy beside many of their compounds, so one that has been made can seem unstable, most of all where that element is among its competing phases.", "In our tests r²SCAN made most magnetic metals' net moments too large, a few by over half. A weak moment can be several times too large, and even a large one may not be real."], "caution": "Some of these results are doubtful; see the notes after them.", "structure": {"cell": {"a": 4.209, "b": 5.963, "c": 12.644}, "sites": [["V", "4g", 0, 0.2448, 0], ["V", "8l", 0, 0.2523, 0.3365], ["Co", "2b", 0, 0.5, 0.5], ["Ru", "2c", 0.5, 0.5, 0], ["Ru", "4i", 0, 0, 0.1671], ["Ru", "4j", 0.5, 0, 0.332]], "relaxed_in": "r²SCAN", "starting_structure": "a calculated one from the Alexandria database"}, "values": {"magnetic_order": "ferromagnetic", "kind_of_order_is_decided_in_this_method": true, "net_moment_μB_per_formula_unit": 5.91, "magnetisation_T": 0.43, "site_moments_μB": {"V1": 0.9, "V2": 0.78, "Co": 1.58, "Ru1": -0.18, "Ru2": -0.17, "Ru3": -0.22}, "spin_polarisation_at_fermi_level_percent": 70, "list_of_orders": [{"order": "parallel spins", "energy_meV_per_magnetic_atom": 0}, {"order": "spins opposed in none of the Co–V1 pairs at 2.56 Å, none of the V2–V2 pairs at 3.01 Å and half at 3.04 Å", "energy_meV_per_magnetic_atom": 10.0}, {"order": "spins opposed in none of the Co–V1 pairs at 2.56 Å, none of the V2–V2 pairs at 3.01 Å and all at 3.04 Å", "energy_meV_per_magnetic_atom": 12.5}]}, "ground_state": {"method": "r²SCAN", "program": "dft", "energy_above_hull_meV_per_atom": 27}, "notes_on_the_results": {"notes": ["By their coarse meshes of k-points, the list's energies can be several meV off.", "This is the lowest state found from 18 collinear starts. The list's distances and energies, per V or Co atom, are from rougher runs with fewer k-points, on the structure relaxed from parallel spins. With the two compared states relaxed and with the full k-points, the best other state of short period (spins opposed in none of the Co–V1 pairs at 2.56 Å, none of V2–V2 at 3.01 Å and all at 3.04 Å) lies 10.0 meV per V or Co atom higher. An order that turns over less often, as with two layers up and two down, or unevenly, as with one spin in four, lies closer to parallel spins, at +8.5 meV per V or Co atom with the full k-points, but isn't counted as the best other state. The list leaves out further states, from +17.4 up."]}}